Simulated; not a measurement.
{"material": "amorphous Sb₃₁As₂₆Se₃₂Te₁₁", "family": "infrared chalcogenide glasses", "design": {"base": "Se", "second": "Te", "second_percent": 11, "third": "Sb", "third_percent": 31, "fourth": "As", "fourth_percent": 26}, "nominal_atomic_percent": {"As": 26.0, "Sb": 31.0, "Se": 32.0, "Te": 11.0}, "method": "One cell of this glass, which learned potentials quenched from the melt and DFT then relaxed. One cell's values scatter about the glass's. The melts were cooled under a load, which was chosen to bring six trial glasses near their measured densities. So fast a quench leaves more disorder than a real glass has, and the composition may really crystallise or unmix. VASP then calculated the cells in r²SCAN+rVV10 at one k-point, without spin. A cell counts as relaxed if no force is over 0.15 eV/Å. A learned potential proposes how the ions follow a strain or a field, and directions in which it slides are pinned. That can leave one cell's modulus a fifth too high. The moduli are Voigt's averages, an upper bound. Neighbours are counted within 0.4 Å of the sum of their covalent radii but not across four-membered rings, and their means are over the atoms. The mean bond length averages each kind of bond's median. The formation energy is from the elements' crystals and molecules, whose runs had their own cutoff and k-meshes, with no correction. The electrons' responses are plain r²SCAN's. The spectrum is of independent electrons on a finer mesh, with the empty bands raised by HSE06's shift. Tauc's line is fitted where α is 100,000 to 400,000 per cm. The index is at 1550 nm, from that spectrum alone. The index leaves out the defects' absorption, below the Tauc gap or under 0.25 eV in r²SCAN. A nearly gapless cell's index can be a fifth from the others'.", "check_against_measurements": {"summary": "Against measurements on chalcogenide films and glasses, this method's mean error, and its root-mean-square error in a change, were: density 3% low and 4% (32 cases, and 1 with no value); Young's modulus 14% low and 20% (32 cases); index 7% high and 11% (18 cases); dielectric constant κ 4% high and 24% (8 cases, and 2 with no value); Tauc gap 22% low and 29% (27 cases). Over amorphous materials of all sorts, they were 1% high and 2% for 50 bond lengths, and 1% high and 13% for 53 coordination numbers. Between like materials the Tauc gap did no better than predicting no change. There were too few cases to judge dielectric constant κ. No formation energy or thermal conductivity was compared.", "properties": {"density": {"bar": "met", "least_change_taken_as_resolved": "10%"}, "Young's modulus": {"bar": "missed, with an error in a change of 20%, against a bar of 13% and 44% for predicting no change", "least_change_taken_as_resolved": "22%"}, "refractive index": {"bar": "missed, with an error in a change of 11%, against a bar of 3.5% and 22% for predicting no change", "least_change_taken_as_resolved": "13%"}, "mean bond length": {"bar": "missed, with an error in a change of 2.7% among films, against a bar of 2% and 22% for predicting no change", "least_change_taken_as_resolved": "4%"}, "mean coordination number": {"bar": "missed, with an error in a change of 13% (15% among films), against a bar of 10% and 69% for predicting no change", "least_change_taken_as_resolved": "17%"}}, "failed": {"Tauc gap, between like materials": "an error in a change of 29%, against a bar of 9% and 24% for predicting no change"}}, "atoms_in_the_cell": {"As": 26, "Sb": 32, "Se": 32, "Te": 11}, "density_g_per_cm3": 5.273, "youngs_modulus_gpa": 18.358, "mean_coordination": 2.693, "mean_bond_length_angstrom": 2.656, "formation_energy_ev_per_atom": -0.026, "static_dielectric_constant": 26.241, "refractive_index": 4.015, "tauc_gap_ev": 0.904, "bulk_modulus_gpa": 15.633, "shear_modulus_gpa": 7.038, "electronic_dielectric_constant": 13.622, "hse06_gap_between_levels_at_gamma_ev": 0.818, "failures": [], "structure_from_the_learned_potential": {"cubic_cell_side_angstrom": 14.402, "positions_angstrom": {"As": [[11.517, 10.727, 7.212], [0.424, 9.68, 6.548], [5.661, 3.48, 2.207], [11.23, 5.476, 6.326], [13.856, 7.835, 8.117], [9.901, 8.917, 6.965], [7.02, 7.993, 7.822], [5.647, 8.924, 5.979], [13.647, 2.757, 6.227], [8.135, 10.199, 8.099], [3.527, 10.116, 3.868], [1.903, 9.138, 12.612], [12.419, 13.524, 4.732], [9.485, 10.516, 0.003], [1.231, 8.409, 9.702], [12.392, 9.035, 9.621], [10.135, 4.087, 4.678], [14.323, 2.003, 2.539], [1.506, 11.257, 4.579], [11.675, 3.43, 7.638], [5.232, 7.99, 9.573], [6.098, 3.18, 4.58], [2.447, 2.353, 11.23], [0.538, 10.781, 2.376], [0.312, 13.993, 2.522], [12.877, 10.381, 5.219]], "Sb": [[0.036, 8.179, 2.316], [7.446, 13.375, 1.927], [13.764, 5.365, 5.394], [3.213, 8.398, 7.831], [1.442, 2.52, 8.676], [9.439, 12.41, 11.431], [5.241, 0.296, 13.295], [14.239, 0.347, 13.077], [12.622, 8.618, 12.464], [4.71, 5.316, 9.672], [11.797, 3.474, 13.929], [0.745, 11.54, 8.474], [3.298, 10.906, 1.267], [10.277, 12.942, 6.289], [6.484, 8.523, 3.437], [4.599, 13.827, 9.595], [7.581, 6.939, 12.088], [8.224, 0.71, 9.597], [7.045, 11.238, 5.84], [12.16, 1.85, 4.211], [3.718, 4.287, 5.205], [10.247, 4.519, 10.271], [2.034, 13.936, 4.754], [7.044, 3.788, 14.235], [4.266, 5.808, 2.744], [6.533, 0.647, 5.359], [5.624, 10.143, 12.61], [12.858, 11.961, 1.21], [3.204, 2.507, 1.577], [10.694, 5.658, 2.632], [1.053, 5.93, 10.716], [7.684, 5.115, 5.788]], "Se": [[2.26, 14.39, 11.23], [11.528, 9.583, 0.885], [2.244, 4.936, 1.382], [10.159, 12.797, 13.915], [11.026, 12.76, 2.881], [6.62, 6.424, 0.035], [1.676, 2.347, 4.24], [7.579, 0.75, 14.322], [7.022, 4.639, 11.091], [10.345, 7.887, 9.176], [6.967, 13.307, 8.31], [13.272, 5.04, 2.825], [9.889, 3.509, 1.301], [3.364, 5.882, 11.885], [14.205, 6.745, 13.135], [5.745, 1.448, 10.941], [2.683, 8.499, 0.458], [12.355, 1.065, 0.425], [3.244, 11.126, 12.257], [8.566, 0.539, 3.744], [0.59, 2.833, 12.73], [12.53, 8.183, 4.277], [12.794, 4.426, 9.541], [2.012, 5.006, 8.189], [4.514, 2.979, 13.632], [14.4, 10.6, 12.785], [5.173, 5.92, 6.569], [6.457, 12.436, 11.814], [7.645, 6.221, 3.413], [9.493, 9.874, 12.029], [1.625, 13.991, 0.473], [5.964, 10.59, 0.735]], "Te": [[3.872, 1.472, 7.633], [10.349, 2.196, 11.888], [11.128, 0.06, 8.578], [8.238, 2.259, 7.238], [2.236, 7.797, 4.11], [10.347, 6.239, 12.552], [8.755, 10.162, 3.823], [4.84, 13.864, 2.839], [0.186, 13.926, 7.032], [12.204, 12.752, 10.439], [3.492, 11.28, 7.782]]}}, "structure_relaxed_by_dft": {"cubic_cell_side_angstrom": 14.547, "positions_angstrom": {"As": [[11.473, 10.958, 7.341], [0.262, 9.59, 6.926], [5.962, 3.914, 2.228], [11.548, 5.594, 6.297], [13.834, 7.835, 8.375], [9.827, 9.146, 6.996], [6.908, 7.935, 7.77], [5.388, 8.753, 5.98], [13.696, 2.661, 6.359], [7.909, 10.184, 8.176], [3.512, 10.274, 3.798], [1.857, 9.27, 12.741], [12.328, 13.828, 4.757], [9.519, 10.599, 14.436], [1.132, 8.382, 9.929], [12.35, 9.161, 9.805], [10.378, 4.259, 4.649], [14.263, 2.152, 2.546], [1.43, 11.362, 4.538], [11.761, 3.559, 7.715], [5.219, 7.871, 9.65], [6.336, 3.229, 4.521], [2.551, 2.237, 11.314], [0.547, 10.905, 2.303], [0.079, 14.253, 2.632], [13.077, 10.575, 5.494]], "Sb": [[14.449, 8.36, 2.457], [7.501, 13.468, 1.823], [14.112, 5.187, 5.456], [3.069, 8.233, 8.043], [1.664, 2.426, 8.739], [9.709, 12.7, 11.607], [5.435, 0.278, 13.346], [0.0, 0.165, 13.245], [12.687, 8.646, 12.561], [4.649, 5.226, 9.914], [11.976, 3.308, 13.946], [0.76, 11.588, 8.655], [3.283, 11.089, 1.164], [10.235, 13.157, 6.366], [6.444, 8.564, 3.486], [4.789, 13.885, 9.712], [7.727, 7.033, 12.22], [8.434, 0.897, 9.418], [6.484, 11.21, 6.073], [12.118, 2.025, 4.31], [3.878, 4.05, 5.284], [10.352, 4.562, 10.334], [1.94, 14.037, 4.638], [7.269, 3.917, 14.291], [4.319, 6.009, 3.071], [6.749, 0.657, 5.227], [5.599, 10.316, 12.747], [12.936, 12.063, 1.226], [3.643, 2.765, 1.54], [11.006, 5.657, 2.466], [1.049, 5.929, 11.007], [7.733, 5.162, 5.98]], "Se": [[2.43, 14.403, 11.294], [11.447, 9.761, 1.02], [2.569, 5.183, 1.377], [10.248, 12.889, 14.164], [11.161, 12.604, 3.074], [6.931, 6.562, 0.074], [1.358, 2.663, 4.195], [7.726, 0.796, 14.413], [7.068, 4.703, 11.358], [10.345, 7.969, 9.148], [7.249, 13.473, 8.348], [13.573, 5.237, 2.881], [10.212, 3.4, 1.344], [3.411, 6.128, 12.065], [14.411, 6.823, 13.274], [5.833, 1.407, 10.981], [2.753, 8.67, 0.374], [12.46, 0.863, 0.188], [3.221, 11.282, 12.354], [8.742, 0.443, 3.608], [0.519, 2.653, 12.654], [12.606, 8.462, 4.408], [12.888, 4.484, 9.662], [2.171, 4.964, 8.332], [4.734, 3.095, 13.708], [14.447, 10.683, 12.964], [5.253, 5.585, 6.828], [6.565, 12.575, 11.962], [8.055, 6.547, 3.757], [9.682, 10.123, 11.993], [1.65, 14.381, 0.785], [5.924, 10.756, 0.739]], "Te": [[4.021, 1.274, 7.624], [10.277, 2.242, 11.98], [11.291, 0.138, 8.611], [8.814, 2.127, 6.888], [2.185, 7.977, 4.154], [10.502, 6.255, 12.603], [8.366, 10.673, 4.012], [4.976, 14.183, 2.827], [0.242, 13.875, 7.011], [12.398, 12.967, 10.503], [3.486, 11.097, 8.01]]}}, "run_times": ["melt and quench on a learned NEP in LAMMPS, and an anneal on PET-MAD-S 1.6, 6 runs (99 to 101 atoms): 1,042 to 1,089 s each on 4 vCPUs (Intel Xeon).", "r²SCAN+rVV10 relaxation in VASP, 6 runs (99 to 101 atoms): 309 to 1,557 s each on 16 vCPUs (AMD EPYC, Intel Xeon).", "r²SCAN response to a field in VASP, 4 runs (99 to 101 atoms): 1,604 to 5,087 s each on 16 vCPUs (AMD EPYC, Intel Xeon).", "r²SCAN+rVV10 elastic constants in VASP, 6 runs (99 to 101 atoms): 659 to 1,147 s each on 16 vCPUs (AMD EPYC, Intel Xeon).", "HSE06 levels in VASP, 4 runs (99 to 101 atoms): 157 to 279 s each on 16 vCPUs (AMD EPYC, Intel Xeon).", "r²SCAN optical spectrum in VASP, 4 runs (99 to 101 atoms): 375 to 502 s each on 16 vCPUs (AMD EPYC, Intel Xeon).", "r²SCAN+rVV10 force constants in VASP, 3 runs (99 to 101 atoms): 551 to 2,365 s each on 16 vCPUs (AMD EPYC)."]}